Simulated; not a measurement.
{"formula": "HoZn2", "space_group": "Imma", "property": "surface energy and work function", "of": {"face": "(0 1 1)", "termination": "HoZn, with Zn at 0.83 Å beneath it as cut"}, "method": {"name": "r²SCAN on a slab", "program": "our DFT code", "known_error": "In our r²SCAN tests, work functions were 0.2 eV too low on average and up to 0.7 (37 faces of 16 crystals), and five elements' mean surface energies within 21% of measurement; compounds' are untested."}, "notes": ["The surface stress is rough: in our test on one face of a metal, it went from 0.8 to 1.9 N/m with the mesh and the thickness.", "The cut breaks 26.6 Ho–Zn (3.07 to 3.18 Å), 4.4 Ho–Ho (3.53 Å) and 4.4 Zn–Zn (2.56 Å) bonds per nm², for the two new faces together.", "The slab is bare and stoichiometric. A learned potential (PET-OMat) chose its cut and starting positions, from which r²SCAN relaxed it. A reconstruction may have been missed, and no other thickness was tried.", "The remaining notes are on the crystal's structure and ground state.", "Ho is calculated as trivalent, with its 4f electrons held in the core, so their moment and levels are left out. Its PAW file is pslibrary's, regenerated with an added f projector that was set by agreement with VASP."], "caution": "The crystal's structure or ground state is in some doubt; see the notes after the results.", "structure": {"cell": {"a": 4.405, "b": 7.006, "c": 7.492}, "sites": [["Ho", "4e", 0, 0.25, 0.0281], ["Zn", "8h", 0, 0.0424, 0.666]], "relaxed_in": "r²SCAN", "starting_structure": "a measured one from the Crystallography Open Database", "slab": {"atoms": 18, "thickness_A": 15.4, "surface_cell": {"a": 4.4, "b": 5.58, "gamma": 66.8}}}, "values": {"surface_energy_J_per_m2": 1.13, "work_function_eV": 3.43, "tensile_surface_stress_averaged_over_directions_N_per_m": 0.9, "outer_atoms_move_out_from_slab_middle_A": {"Ho": -0.04, "Zn": -0.22}}, "ground_state": {"method": "r²SCAN", "program": "our DFT code", "energy_above_hull_meV_per_atom": 0, "magnetic_order_without_4f_moments": "none"}, "notes_on_the_results": {"notes": ["The remaining notes are on the crystal's structure and ground state.", "Only estimates put some other structures of this formula higher, so one may still be lower. They rest partly on a stored DFT result in VASP's r²SCAN, shifted by a fit to the scale of our DFT code's r²SCAN, and partly on structures that a learned potential relaxed, and DFT didn't."]}, "run_times": {"this_property": ["The learned potential PET-OMat, first guess at the structure, which DFT may not use (6 atoms): 8 s on 4 vCPUs (AMD EPYC).", "The learned potential PET-OMat, screening and relaxations of candidate slabs, 3 runs (at most 112 atoms): from 40 s (1 face) to 2.4 min (12 faces) on 16 vCPUs (AMD EPYC), summing to 3.8 min.", "Our DFT code, r²SCAN relaxation in a fixed cell, 4 runs (cell with vacuum): from 25 s (18 atoms, 81 k-points, 4 steps) to 42 s (24 atoms, 49 k-points, 5 steps) on 16 vCPUs (AMD EPYC), summing to 2.1 min.", "Our DFT code, r²SCAN single point, 7 runs: from 12 s (6 atoms, 13×13×13 k-mesh) to 46 s (24 atoms, 100 k-points, cell with vacuum) on 16 vCPUs (AMD EPYC), summing to 3.7 min.", "Together these used 2.6 vCPU-hours.", "These runs were for 4 cuts of its faces together."]}}